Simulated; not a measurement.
{"property": "XPS core-level shifts at a defect", "host": "zinc-blende InP", "formula": "InP", "space_group": "F-43m", "defect": "Be on a site of In next to P on a site of In", "symbol": "Be_In–P_In(-1)", "charge": -1, "series": ["Core-level shifts of Be in zinc-blende InP", "Core-level shifts of the host's atoms around a guest on a site of In next to P on a site of In in zinc-blende InP"], "method": "Every value is calculated by DFT, and not measured, in the plane-wave PAW program VASP 6.6.1. The cell has 216 sites, on a lattice from r²SCAN in our DFT code, with one mean-value k-point, a cutoff of 320 eV and the PAW files Be_GW, In and P_GW. The start is the lowest state of this charge in an earlier search of many sites, shapes and spins, in r²SCAN and HSE06. Its relaxation is in the meta-GGA r²SCAN, as a closed shell. That state's bonds, charges and core levels are used to choose at most three atoms, within 5.5 Å of the defect. On that structure, r²SCAN, the screened hybrid HSE06 and the GGA PBEsol give each one's binding energy as the difference of two total energies (ΔSCF), without and with a whole core hole. Its electron leaves the cell, the valence electrons relax, and the atoms and the other core electrons are held. The hole has no spin, and there is no spin–orbit coupling. Such an energy holds a constant of the PAW file, so only its shift is given, from a reference in the same supercell. Our own code aligns each cell with the perfect one by its far atoms' core levels, and takes out the potential of a charged defect's images, as Kumagai and Oba's point charges (Phys. Rev. B 89, 195205) in the crystal's calculated static permittivity. Bader charges are from critic2, with the smooth valence density summed in the whole density's basins, so they can differ from all-electron ones. The warm-ups start from neutral atoms' density, which in a charged cell draws a harmless warning from VASP's mixer (BRMIX).", "definitions": "A positive shift is to a higher binding energy. It's that between two peaks of one sample, with one Fermi level, in the limit of few defects. A defect that moves the Fermi level also moves all the peaks together, which isn't counted. A charged defect's own potential is counted, with no screening by free carriers or by a nearby defect of the other sign. The initial-state part is from the Kohn–Sham core level in the ground state, and the screening part is the rest, which is negative where the electrons screen the hole better than at the reference. The final state is the one that an SCF with a closed shell reached, and there are no satellites, widths or intensities. Few atoms lie beside a dilute defect, so a shift doesn't show that its peak could be seen. A small v is a vacancy.", "lab_check": "This method missed its lab check, whose mark was a mean miss of 25%. On 36 shifts of a host's atom with one or two known bonds changed, r²SCAN's mean miss was 0.63 eV, or 56% of the measured shifts' mean size (59% in HSE06 and 52% in PBEsol). Of the 34 that were measured at 0.3 eV or more, it gave 33 the right sign and 1 almost no shift, but it gave the smaller shift of Si–H in silicon the wrong sign. All are lines of O, C, Si, Ge or As, so no metal's line was checked, and none was measured at a lone defect in a bulk crystal. They are of the same bond at a surface, at an interface or in a film, where its strain, screening and charge differ. Our shift was too large in 13 of the 14 where our defect was charged (mostly O–H), and too small in 15 of the 22 where it was neutral. On 6 shifts between two forms of a guest, mostly in heavily doped or implanted samples, r²SCAN's mean miss was 2.55 eV (89%), with every sign right. Most of that miss is from two shifts in SiO₂ between forms of opposite charge, which it made about 2.5 times too large.", "known_error": "In our tests in r²SCAN, a cell about twice as large moved 35 shifts at 16 charged defects by a mean 0.02 eV (1.5% of their mean size) and at most 0.08, and 12 shifts at 6 neutral ones by a mean 0.04 eV (6%) and at most 0.15, at a deep defect in silicon. A cutoff of 600 eV with harder PAW files for the light elements moved 20 shifts by a mean 0.01 eV (0.7%). Like atoms' core levels in the perfect cells differ by up to 0.04 eV, and mostly by under 0.01, so a shift of under 0.1 eV means little. Searching 61 defects again, with three times the random moves, found a lower state at 7 of their 183 stable charges (4%).", "notes": ["With one k-point, atoms that should be alike beside a deep defect in silicon can differ in their places and shifts, and the most shifted of them is the one given. This host's narrow gap probably gives it the same error.", "For Be 1s, r²SCAN's initial-state shifts are rough, and so are its screening parts. The whole shifts aren't affected.", "In our tests on a few gas molecules, the frozen core of this PAW file for P made P 2p shifts about 8% larger than all-electron ΔSCF's in PySCF."], "lines": [{"line": "Be 1s", "atom": "Be2", "which": "the defect's own Be", "neighbours_in_r²SCAN": "4 P at 2.22 Å", "Bader_charge_in_r²SCAN_e": 1.56, "against": "the line of Be_In(-1) in the same crystal", "shift_eV": {"r²SCAN": -0.2, "HSE06": -0.2, "PBEsol": -0.18}, "agreement_between_methods": "The three methods agree on the sign. They span 0.02 eV, or 10% of their mean size.", "alignment_and_images_included_in_r²SCAN_eV": 0.0, "reference_sites_in_r²SCAN": [{"neighbours": "4 P at 2.24 Å", "Bader_charge_e": 1.57}]}, {"line": "P 2p", "atom": "P1", "which": "part of the defect itself, on no site of P's own or sharing one", "neighbours_in_r²SCAN": "4 P at 2.29 to 2.85 Å", "Bader_charge_in_r²SCAN_e": 0.13, "against": "the line of P in the perfect crystal", "shift_eV": {"r²SCAN": 1.35, "HSE06": 1.36, "PBEsol": 1.2}, "agreement_between_methods": "The three methods agree on the sign. They span 0.16 eV, or 12% of their mean size.", "parts_in_r²SCAN_eV": {"initial_state": 1.15, "screening": 0.2}, "alignment_and_images_included_in_r²SCAN_eV": -0.21, "reference_sites_in_r²SCAN": [{"neighbours": "4 In at 2.56 Å", "Bader_charge_e": -0.82}]}, {"line": "P 2p", "atom": "P9", "which": "of the P at and around the defect, the one with the largest negative initial-state shift, which is on or near a site of its own, 2.9 Å from the nearest part of the defect", "neighbours_in_r²SCAN": "3 In at 2.49 to 2.51 Å and 1 P at 2.85 Å", "Bader_charge_in_r²SCAN_e": -0.74, "against": "the line of P in the perfect crystal", "shift_eV": {"r²SCAN": -0.99, "HSE06": -1.06, "PBEsol": -0.87}, "agreement_between_methods": "The three methods agree on the sign. They span 0.19 eV, or 20% of their mean size.", "parts_in_r²SCAN_eV": {"initial_state": -0.85, "screening": -0.14}, "alignment_and_images_included_in_r²SCAN_eV": -0.2, "reference_sites_in_r²SCAN": [{"neighbours": "4 In at 2.56 Å", "Bader_charge_e": -0.82}]}], "structure_in_r²SCAN": {"shape": "One P lies 0.33 Å from a 4-fold site of In, with 4 P at 2.29 to 2.85 Å. One Be lies on a 4-fold site of In, with 4 P at 2.22 Å. Those two atoms are 3.95 Å apart.", "largest_force_eV_per_Å": 0.03, "triplet_above_the_closed_shell_at_this_structure_and_k_point_eV": 0.79, "nearest_and_most_shifted_atoms": {"columns": "atom, x, y and z (Å from the defect's middle), Bader charge (e), and initial-state shift (eV; Be 1s, In 3d and P 2p) from its own site in the perfect crystal, or for one of the defect's own atoms from its reference. The initial-state shifts of In are rough here, with the d shell frozen, which has moved them by up to 0.6 eV, or more than their size", "rows": ["P1 0.056 1.394 1.400 +0.13 +1.15", "Be2 -0.056 -1.394 -1.400 +1.56 -0.13", "P3 1.307 -2.625 -2.640 -1.04 -0.40", "P4 1.077 -0.039 -0.059 -0.80 +0.16", "P5 -1.306 -2.676 -0.084 -1.03 -0.39", "P6 -1.301 -0.074 -2.685 -1.03 -0.38", "P7 -1.345 0.229 2.790 -0.61 +0.41", "P8 -1.329 2.800 0.232 -0.61 +0.42", "P9 1.435 3.181 3.148 -0.74 -0.85", "In10 2.808 -1.229 1.539 +0.81 -0.01", "In11 2.809 1.558 -1.245 +0.81 +0.00", "In12 0.036 -4.198 -4.209 +0.81 -0.25", "In13 -2.858 1.465 -1.381 +0.81 -0.18", "In14 -2.869 -1.380 1.455 +0.81 -0.20", "In15 -2.887 -4.240 -1.340 +0.81 -0.26", "In16 -2.885 -1.326 -4.250 +0.81 -0.26", "In17 2.951 1.763 4.562 +0.81 -0.40", "In18 2.961 4.590 1.744 +0.80 -0.43", "In19 0.132 4.669 4.655 +0.79 -0.54"]}, "references": {"Be_In(-1)": "One Be lies on a 4-fold site of In, with 4 P at 2.24 Å."}, "primitive_cell_Å": ["2.9534 -2.9534 0.0000", "-2.9534 0.0000 -2.9533", "2.9534 2.9534 0.0000"], "supercell_matrix": [[-3, -6, -3], [-3, 0, 3], [-3, 0, -3]], "nearest_image_Å": 17.7}, "run_times": ["r²SCAN relaxation in VASP, with core levels and a triplet's single point, 2 runs (216 atoms): 1,553 to 1,740 s each on 16 vCPUs (AMD EPYC).", "r²SCAN relaxation of the perfect cell in VASP, with core levels (216 atoms): 286 s on 16 vCPUs (Intel Xeon).", "r²SCAN single point in VASP, and its Bader charges in critic2, 3 runs (216 atoms): 428 to 502 s each on 16 vCPUs (AMD EPYC, Intel Xeon).", "r²SCAN single points without a core hole and with each, in VASP, from a semilocal warm-up, 3 runs (216 atoms): 763 to 1,175 s each on 16 vCPUs (AMD EPYC, Intel Xeon).", "HSE06 single point without a core hole, in VASP, from a semilocal warm-up, 3 runs (216 atoms): 1,959 to 2,159 s each on 16 vCPUs (AMD EPYC, Intel Xeon).", "HSE06 single point with a core hole, in VASP, from a semilocal warm-up, 5 runs (216 atoms): 1,479 to 2,738 s each on 16 vCPUs (AMD EPYC).", "PBEsol single points without a core hole and with each, in VASP, from a semilocal warm-up, 3 runs (216 atoms): 291 to 865 s each on 16 vCPUs (AMD EPYC, Intel Xeon).", "PBEsol single point without a core hole, in VASP, from a semilocal warm-up (216 atoms): 126 s on 16 vCPUs (Intel Xeon)."]}